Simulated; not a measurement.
{"formula": "GeNb2O6", "space_group": "R3m", "property": "band gap under pressure", "method": {"name": "r²SCAN, from cells of slightly less and more volume with the shape and atoms relaxed, at 0 K", "program": "dft", "known_error": "In our tests of r²SCAN on nine mostly stiff crystals without moments, the gap's dE/d ln V was on average 1.0 eV from the measured one and its dE/dP 7 meV per GPa, though a soft crystal's error per GPa can be many times that."}, "notes": ["The remaining notes are on the crystal's structure and ground state.", "The gap in r²SCAN is typically 20 to 30% too narrow, by our tests."], "caution": "The crystal's structure or ground state is in some doubt; see the notes after the results.", "values": {"gap_slope_with_pressure_meV_per_GPa": -45.1, "gap_slope_with_log_volume_eV": 2.72, "least_direct_gap_slope_with_log_volume_eV": 2.68, "hydrostatic_bulk_modulus_GPa": 60.3}, "structure": {"cell": {"a": 10.513, "c": 11.497}, "sites": [["Ge", "3a", 0, 0, 0], ["Ge", "3a", 0, 0, 0.2375], ["Ge", "3a", 0, 0, 0.5761], ["Nb", "18c", 0.0156, 0.3389, 0.1217], ["O", "9b", 0.0839, 0.9161, 0.1143], ["O", "9b", 0.155, 0.845, 0.7712], ["O", "9b", 0.1826, 0.8174, 0.4978], ["O", "9b", 0.2366, 0.7634, 0.1602], ["O", "18c", 0.0503, 0.3803, 0.9675]], "relaxed_in": "r²SCAN", "starting_structure": "a guess, made by putting other elements into another crystal's structure, and relaxing or resizing it with learned potentials"}, "ground_state": {"method": "r²SCAN", "program": "dft", "energy_above_hull_meV_per_atom": 75, "band_gap_eV": 2.23, "magnetic_order": "none"}, "notes_on_the_results": {"notes": ["With 2% less and more volume (steps of 0.02 in ln V), and the shape and atoms relaxed, the pressure changes by +1.25 and −1.16 GPa, which is a bulk modulus of 60.3 GPa. Each 1% of volume changes a by 0.24% and c by 0.51%.", "The r²SCAN gap changes by −55 meV when squeezed and by +54 meV when stretched, so dE/d ln V is 2.72 eV and dE/dP is −45.1 meV per GPa.", "The least direct gap changes by −54 meV when squeezed and by +53 meV when stretched, so its dE/d ln V is 2.68 eV and its dE/dP is −44.5 meV per GPa.", "The remaining notes are on the crystal's structure and ground state.", "Another structure of this formula, one built by analogy with a form of SnNb₂O₆, in space group Cc, lies 57 meV per atom below the crystal."]}, "run_times": {"this_property": ["r²SCAN relaxation in a fixed cell, 5 runs (27 atoms, 112 k-points): from 32 s (1 step) to 2.1 min (8 steps) on 16 vCPUs, summing to 4.6 min.", "r²SCAN single point with band energies, 3 runs (27 atoms, 32 k-points, bands at 29 k-points): 13 to 15 s each on 16 vCPUs (AMD EPYC), summing to 42 s.", "Together these used 85 vCPU-minutes."]}}